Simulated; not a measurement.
{"capacitor": "A film of polar (Pca2₁) HfO₂ (001), 8 cation planes thick, at the polar bulk's lattice, between Ti-ended TiN(111) electrodes, with 1 O removed for each outermost cation at the top face", "model": "It's a periodic stack at 0 K, which starts as one domain with abrupt, coherent interfaces, though the search may move their outermost anions. One slab of the electrode joins the film's top to the next image's bottom, which shorts the capacitor. The cell's area is 78.5 Å², each plane has 6 of the film's cations, and the electrodes are strained onto it. Unless a change is named, the film starts stoichiometric, with each face ending in half of a plane of O, one for each outermost cation. Polarisation is counted from the cubic fluorite's, with every O kept between its two planes of cations.", "method": "Plane-wave PAW DFT in VASP 6.6.1 at 520 eV, with 2 irreducible k-points, Gaussian smearing of 0.15 eV and no spin. For each face the learned potential PET-MAD proposed structures, from a basin-hopping search of the registry and the outermost atoms' places, at one orientation of the electrode. Where it found several low ones, they were ranked by three DFT steps each, in a film of 6 cation planes whose middle was held as in the bulk. The whole stack's atoms and its third cell vector were then relaxed in r²SCAN+rVV10, with PET-MAD proposing the steps. Every other method is a single point on that structure. A barrier is the distance from the Fermi level to the film's band edge, extrapolated to its outermost cations along the straight line of the electrostatic potential at its middle's atoms, whose slope is the field. In a polar (001) fluorite that line is fitted with a tail from each face, which falls to 31% a plane, so its field is the one that the middle would have without the faces' distortions. r²SCAN+rVV10's edges are those of a crystal that repeats the film's middle, on a Γ-centred mesh and without spin–orbit coupling. Each other method's edges are those, moved by its difference from r²SCAN+rVV10 in the bulk. r²SCAN+rVV10, PBEsol, LDA and RPBE, whose gaps are too small, are each self-consistent in the whole stack, as is TASK, whose gap is wider. The values with HSE06's edges keep r²SCAN+rVV10's potential and Fermi level in the stack. The polarisation is the Berry phase of the crystal that repeats the middle, and the displacement field adds the electrons' response to the film's field, by PBEsol's optical permittivity. A layer's offset is null where it lacks a fifth or more of the bulk's anions. A contact is a pair within 1.2 times the sum of its covalent radii, and isn't a bond where anions lie between two metals.", "known_errors": "These ideal interfaces miss our marks against measured ones, which are rough, oxidised and full of defects. Our 52 barriers with HSE06's edges are a mean of 0.6 eV (28%) off, counting three that we couldn't calculate as wholly wrong, and their changes between electrodes 0.47 eV (94%), with 71% of signs right. In GaN the Fermi level always came out too near the valence band, by up to 1.2 eV. In our own tests, HSE06 in the whole stack differed from its edges alone by a mean of 0.15 eV, and by up to 0.7 (25%). An electrode twice as thick moved two stacks' barriers by up to 0.07 eV (3%), and Quantum ESPRESSO matched VASP's PBEsol barriers to a mean of 0.01 eV (under 1%). The barriers' changes on switching also miss our mark. Eight are a mean of 0.7 eV (130%) from measured ones, which is worse than guessing no change. SrRuO₃'s screening length on BaTiO₃ is 2.1 and 3.4 times two measured ones. An electrode twice as thick moved two stacks' changes by 0.05 eV (14 and 10%). The four built-in voltages that we checked against measurements were a mean of 1.3 V (about 190%) off, and two had the wrong sign. These energies have no measured values to be checked against. Faces of nearly the same energy can have very different barriers, and the search can miss a lower one. Between HfO₂, Hf₀.₅Zr₀.₅O₂ and ZrO₂ on one electrode, beyond the usual shift between those films, 30% of the barriers differed by over 0.25 eV (14% of their mean), and the worst by 2.5 eV, which can reverse the change on switching. So such a difference may come from the face that was found, and not from the film or electrode.", "numerical_checks": {"polarised_upwards": "The relaxation took 12 DFT points, and left a largest force of 0.023 eV/Å. With the faces' tails fitted, r²SCAN+rVV10's voltage across the film, as the top's barrier less the bottom's, is -0.73 V, where a plain line gives -0.75. A single point with spin ended with moments of up to 0.32 µB, on Hf, and an energy 0.193 eV a cell lower. A finer k-mesh moves PBEsol's barriers by up to 0.009 eV (0.2% of its gap), and the voltage across the film from -0.544 to -0.549 V (by 1%). Spin moves r²SCAN+rVV10's barriers by up to 0.046 eV (0.9% of its gap), and the voltage across the film from -0.732 to -0.723 V (by 1%).", "polarised_downwards": "The relaxation took 6 DFT points, and left a largest force of 0.017 eV/Å. With the faces' tails fitted, r²SCAN+rVV10's voltage across the film, as the top's barrier less the bottom's, is 0.06 V, where a plain line gives 0.21. A single point with spin ended with moments of up to 0.33 µB, on Ti, and an energy 0.346 eV a cell lower. A finer k-mesh moves PBEsol's barriers by up to 0.011 eV (0.2% of its gap), and the voltage across the film from -0.009 to 0.002 V. Spin moves r²SCAN+rVV10's barriers by up to 0.018 eV (0.4% of its gap), and the voltage across the film from 0.062 to 0.070 V (by 13%)."}, "doubts": ["Some of these results are doubtful; see the notes after them."], "the_film's_bulk": {"lattice": "stress-free", "atoms_in_its_cell": 12, "that_cell's_r²SCAN+rVV10_edges_A": [5.221, 5.012, 5.035], "angles_deg": [90.0, 90.0, 90.0], "gaps_eV": {"r²SCAN+rVV10": 4.95, "PBEsol": 4.36, "LDA": 4.28, "RPBE": 4.54, "TASK": 5.82, "HSE06": 6.12}, "the_polar_phase's_r²SCAN+rVV10_polarisation_across_the_film_uC_per_cm2": 54.8, "its_PBEsol_optical_permittivity": 5.0}, "the_electrodes": {"crystal": "rock-salt TiN", "face": "Ti-ended TiN(111)", "r²SCAN+rVV10_bulk_a_b_c_A": [4.222, 4.222, 4.222], "principal_strains_to_fit_the_film_percent": [1.0, 0.7], "atomic_planes": 7, "atoms_in_its_first_plane": {"Ti": 10}}, "on_switching": {"about": "Each polarity has its own lowest interfaces, so these include any change in their bonding or registry, which a real electrode may not follow. The effective screening length is ε₀ times the barrier's change over the displacement field's, and is negative where that bonding outweighs the imperfect screening.", "the_bottom_electrode": {"electron_barrier_with_the_polarisation_pointing_away_less_towards_it_eV": {"r²SCAN+rVV10": -0.26, "PBEsol": -0.27, "LDA": -0.25, "RPBE": -0.26, "TASK": -0.3, "the_methods_agree_in_sign": "yes", "PBEsol_on_a_finer_k-mesh": -0.25, "r²SCAN+rVV10_with_spin": -0.32}, "r²SCAN+rVV10_effective_screening_length_A": -0.023}, "the_top_electrode": {"electron_barrier_with_the_polarisation_pointing_away_less_towards_it_eV": {"r²SCAN+rVV10": 1.06, "PBEsol": 0.8, "LDA": 0.74, "RPBE": 0.92, "TASK": 1.4, "the_methods_agree_in_sign": "yes", "PBEsol_on_a_finer_k-mesh": 0.8, "r²SCAN+rVV10_with_spin": 1.11}, "r²SCAN+rVV10_effective_screening_length_A": 0.094}, "built-in_voltage_as_the_top's_electron_barrier_less_the_bottom's_interpolated_to_no_displacement_field_V": {"r²SCAN+rVV10": -0.36, "PBEsol": -0.3, "LDA": -0.28, "RPBE": -0.34, "TASK": -0.5, "the_methods_agree_in_sign": "yes"}, "mean_of_the_two_electron_barriers_upwards_less_downwards_eV": {"r²SCAN+rVV10": -0.66, "PBEsol": -0.54, "LDA": -0.5, "RPBE": -0.59, "TASK": -0.85, "the_methods_agree_in_sign": "yes"}, "energy_polarised_upwards_less_downwards_J_per_m2": {"r²SCAN+rVV10": -0.11, "PBEsol": -0.11, "LDA": -0.18, "RPBE": 0.02, "the_methods_agree_in_sign": "too close to tell", "PBEsol_on_a_finer_k-mesh": -0.12, "r²SCAN+rVV10_with_spin": -0.08}, "r²SCAN+rVV10_voltage_on_the_top_electrode_that_would_make_both_equally_stable_to_first_order_V": 0.11}, "what_the_change_does": {"about": "These are against the same capacitor with no change. The changed face was searched afresh, so they include any change in its reconstruction or registry, which can outweigh a small change's own effect. The O goes to O₂ at 0 K, with no zero-point energy or correction of the molecule's binding.", "without_the_change": "It stays polar, with 101% of the bulk's polarisation across its middle.", "polarised_upwards": {"outcome": "It stays polar, with 87% of the bulk's polarisation across its middle.", "shift_of_the_top's_electron_barrier_eV": {"r²SCAN+rVV10": -0.95, "PBEsol": -0.78, "LDA": -0.73, "RPBE": -0.87, "TASK": -1.26, "the_methods_agree_in_sign": "yes"}, "energy_of_the_change_eV_for_each_atom_removed": {"r²SCAN+rVV10": 5.68, "PBEsol": 5.28, "LDA": 5.76, "RPBE": 4.78, "the_methods_agree_in_sign": "yes", "PBEsol_on_a_finer_k-mesh": 5.27, "r²SCAN+rVV10_with_spin": 5.66}}, "polarised_downwards": {"outcome": "It stays polar, with 97% of the bulk's polarisation across its middle.", "shift_of_the_top's_electron_barrier_eV": {"r²SCAN+rVV10": 0.22, "PBEsol": 0.16, "LDA": 0.16, "RPBE": 0.18, "TASK": 0.25, "the_methods_agree_in_sign": "yes"}, "energy_of_the_change_eV_for_each_atom_removed": {"r²SCAN+rVV10": 5.77, "PBEsol": 5.37, "LDA": 5.9, "RPBE": 4.76, "the_methods_agree_in_sign": "yes", "PBEsol_on_a_finer_k-mesh": 5.37, "r²SCAN+rVV10_with_spin": 5.72}}}, "polarised_upwards": {"outcome": "It stays polar, with 87% of the bulk's polarisation across its middle.", "between_the_outermost_cation_planes_A": 17.39, "barriers_at_the_bottom_and_top_eV": {"HSE06's edges on r²SCAN+rVV10's line-up": {"for_electrons": [1.47, 0.73], "for_holes": [4.63, 5.36]}, "r²SCAN+rVV10": {"for_electrons": [1.04, 0.31], "for_holes": [3.88, 4.62]}, "PBEsol": {"for_electrons": [0.87, 0.32], "for_holes": [3.48, 4.02]}, "LDA": {"for_electrons": [0.82, 0.31], "for_holes": [3.44, 3.95]}, "RPBE": {"for_electrons": [0.97, 0.32], "for_holes": [3.56, 4.2]}, "TASK": {"for_electrons": [1.39, 0.38], "for_holes": [4.41, 5.42]}, "PBEsol_on_a_finer_k-mesh": {"for_electrons": [0.88, 0.33], "for_holes": [3.47, 4.02]}, "r²SCAN+rVV10_with_spin": {"for_electrons": [1.0, 0.27], "for_holes": [3.93, 4.65]}}, "upward_field_in_the_film_MV_per_cm": {"r²SCAN+rVV10": -4.2, "PBEsol": -3.1, "LDA": -2.9, "RPBE": -3.7, "TASK": -5.8}, "r²SCAN+rVV10_in_the_middle": {"upward_polarisation_of_its_structure_at_no_field_uC_per_cm2": 47.8, "upward_displacement_field_uC_per_cm2": 45.9, "strain_across_the_film_percent": 0.2}, "r²SCAN+rVV10_cation_planes_from_the_bottom": {"height_A": [0.0, 2.49, 5.01, 7.53, 10.05, 12.58, 15.12, 17.39], "cations'_offset_above_their_layer's_anions_A": [null, 0.24, 0.25, 0.26, 0.26, 0.25, 0.23, null], "that_offset_in_the_bulk_A": [0.29, 0.29, 0.29, 0.29, 0.29, 0.29, 0.29, 0.29], "states_at_the_Fermi_level_per_eV_and_cation": [0.26, 0.013, 0.0019, 0.00052, 0.0025, 0.034, 0.13, 0.62], "nearest_phase_of_each_pair_of_neighbouring_layers": ["polar upwards", "polar upwards", "polar upwards", "polar upwards", "polar upwards", "polar upwards", "polar upwards, but distorted"], "cations'_mean_Bader_charge_e": [2.15, 2.65, 2.66, 2.66, 2.66, 2.65, 2.61, 1.08]}, "r²SCAN+rVV10_interfaces": {"bottom": {"outermost_cations_to_the_electrode's_first_plane_A": 2.75, "that_plane's_buckling_A": 0.17, "outermost_non-metals'_heights_beyond_those_cations_A": {"O": [1.35, 1.38, 1.46, 1.46, 1.64, 1.64]}, "contacts_from_the_film_to_the_electrode": [{"pair": "O–Ti", "per_nm2": 22.9, "shortest_and_mean_A": [2.06, 2.16]}, {"pair": "Hf–Ti", "per_nm2": 28.0, "shortest_and_mean_A": [2.9, 3.44]}], "Bader_charge_of_the_electrode's_nearer_half_e_per_nm2": 6.27, "outermost_non-metals'_mean_Bader_charges_e": {"O": -1.4}, "search": "PET-MAD relaxed 192 structures, and DFT tried 4. In J/m² over the chosen one they had 0.00, 0.01, 0.04, 0.10 in r²SCAN+rVV10, roughly, and 0.00, 0.03, 0.03, 0.12 on PET-MAD."}, "top": {"outermost_cations_to_the_electrode's_first_plane_A": 2.51, "that_plane's_buckling_A": 0.15, "contacts_from_the_film_to_the_electrode": [{"pair": "Hf–Ti", "per_nm2": 29.3, "shortest_and_mean_A": [2.82, 3.27]}], "the_film_is_reconstructed_here": "Its atoms under the outermost cations lie up to 0.6 Å from the bulk's sites.", "Bader_charge_of_the_electrode's_nearer_half_e_per_nm2": 1.1, "search": "Of 192 structures relaxed on PET-MAD, no other was distinct and low enough to try in DFT."}}, "r²SCAN+rVV10_structure": {"formula": "O90Hf48Ti40N30", "cell_A": [[5.221, 0.0, 0.0], [0.0, 15.035, 0.0], [0.118, 7.144, 29.776]], "only_these_atoms_are_printed": "those from 0.7 Å inside the outermost cations' planes to 3.7 Å outside", "atoms_x_y_z_A": "Ti 0.79 5.63 -2.85; Ti 3.42 7.13 -2.82; Ti 3.37 4.11 -2.82; Ti 3.41 13.12 -2.75; Ti 0.63 2.62 -2.74; Ti 0.81 14.70 -2.74; Ti 3.31 1.09 -2.72; Ti 0.70 8.63 -2.69; Ti 0.77 11.65 -2.69; Ti 3.39 10.14 -2.68; O 1.70 7.03 -1.64; O 4.31 5.60 -1.64; O 4.07 2.70 -1.46; O 1.60 1.24 -1.46; O 1.46 4.11 -1.38; O 4.09 8.56 -1.35; Hf 2.46 2.65 -0.07; Hf 5.16 0.12 -0.02; Hf 5.14 10.10 -0.02; Hf 2.55 12.67 -0.01; Hf 2.58 7.78 0.03; Hf 5.22 5.10 0.09; Hf 5.09 7.68 17.38; Hf 5.01 12.56 17.38; Hf 2.42 5.29 17.39; Hf 2.48 10.21 17.39; Hf 2.38 0.33 17.40; Hf 5.02 2.51 17.41; Ti 0.84 0.76 19.84; Ti 3.45 2.25 19.85; Ti 0.86 9.76 19.85; Ti 3.47 8.24 19.86; Ti 3.50 11.29 19.88; Ti 0.90 6.72 19.91; Ti 3.50 14.29 19.94; Ti 0.88 3.76 19.95; Ti 0.91 12.79 19.97; Ti 3.52 5.24 19.99; N 4.33 9.75 20.98; N 1.73 8.26 20.99; N 4.33 0.76 21.01; N 1.75 11.25 21.01; N 1.72 2.25 21.02; N 1.77 14.31 21.04; N 4.37 6.77 21.04; N 4.37 3.73 21.05; N 4.39 12.78 21.05; N 1.77 5.25 21.08"}}, "polarised_downwards": {"outcome": "It stays polar, with 97% of the bulk's polarisation across its middle.", "between_the_outermost_cation_planes_A": 17.5, "barriers_at_the_bottom_and_top_eV": {"HSE06's edges on r²SCAN+rVV10's line-up": {"for_electrons": [1.73, 1.79], "for_holes": [4.41, 4.35]}, "r²SCAN+rVV10": {"for_electrons": [1.3, 1.37], "for_holes": [3.66, 3.6]}, "PBEsol": {"for_electrons": [1.13, 1.12], "for_holes": [3.25, 3.26]}, "LDA": {"for_electrons": [1.07, 1.05], "for_holes": [3.23, 3.25]}, "RPBE": {"for_electrons": [1.23, 1.24], "for_holes": [3.34, 3.32]}, "TASK": {"for_electrons": [1.69, 1.78], "for_holes": [4.15, 4.06]}, "PBEsol_on_a_finer_k-mesh": {"for_electrons": [1.12, 1.13], "for_holes": [3.26, 3.26]}, "r²SCAN+rVV10_with_spin": {"for_electrons": [1.31, 1.38], "for_holes": [3.65, 3.58]}}, "upward_field_in_the_film_MV_per_cm": {"r²SCAN+rVV10": 0.4, "PBEsol": -0.1, "LDA": -0.1, "RPBE": 0.1, "TASK": 0.5}, "r²SCAN+rVV10_in_the_middle": {"upward_polarisation_of_its_structure_at_no_field_uC_per_cm2": -53.4, "upward_displacement_field_uC_per_cm2": -53.2, "strain_across_the_film_percent": -0.1}, "r²SCAN+rVV10_cation_planes_from_the_bottom": {"height_A": [0.0, 2.45, 4.98, 7.49, 10.01, 12.53, 15.05, 17.5], "cations'_offset_above_their_layer's_anions_A": [null, -0.28, -0.28, -0.29, -0.28, -0.28, -0.26, null], "that_offset_in_the_bulk_A": [-0.29, -0.29, -0.29, -0.29, -0.29, -0.29, -0.29, -0.29], "states_at_the_Fermi_level_per_eV_and_cation": [0.31, 0.018, 0.0015, 0.00013, 0.00017, 0.0022, 0.022, 0.53], "cations'_mean_Bader_charge_e": [1.9, 2.64, 2.65, 2.66, 2.66, 2.66, 2.65, 1.55]}, "r²SCAN+rVV10_interfaces": {"bottom": {"outermost_cations_to_the_electrode's_first_plane_A": 2.6, "that_plane's_buckling_A": 0.24, "outermost_non-metals'_heights_beyond_those_cations_A": {"O": [0.44, 0.6, 0.61, 0.94, 1.11, 1.39]}, "contacts_from_the_film_to_the_electrode": [{"pair": "O–Ti", "per_nm2": 12.7, "shortest_and_mean_A": [1.97, 2.12]}, {"pair": "Hf–Ti", "per_nm2": 28.0, "shortest_and_mean_A": [2.84, 3.3]}], "Bader_charge_of_the_electrode's_nearer_half_e_per_nm2": 4.0, "outermost_non-metals'_mean_Bader_charges_e": {"O": -1.34}, "search": "PET-MAD relaxed 192 structures, and DFT tried 4. In J/m² over the chosen one they had 0.10, 0.14, 0.13, 0.00 in r²SCAN+rVV10, roughly, and -0.28, -0.27, -0.26, 0.00 on PET-MAD."}, "top": {"outermost_cations_to_the_electrode's_first_plane_A": 2.69, "that_plane's_buckling_A": 0.04, "contacts_from_the_film_to_the_electrode": [{"pair": "Hf–Ti", "per_nm2": 28.0, "shortest_and_mean_A": [2.95, 3.37]}], "Bader_charge_of_the_electrode's_nearer_half_e_per_nm2": 0.54, "search": "Of 192 structures relaxed on PET-MAD, no other was distinct and low enough to try in DFT."}}, "r²SCAN+rVV10_structure": {"formula": "Hf48O90Ti40N30", "cell_A": [[5.221, 0.0, 0.0], [0.0, 15.035, 0.0], [0.283, 3.099, 29.92]], "only_these_atoms_are_printed": "those from 0.7 Å inside the outermost cations' planes to 3.7 Å outside", "atoms_x_y_z_A": "Ti 3.82 7.87 -2.67; Ti 1.25 6.39 -2.67; Ti 1.21 0.38 -2.66; Ti 3.82 10.92 -2.63; Ti 3.86 4.89 -2.62; Ti 3.81 1.89 -2.61; Ti 1.25 12.40 -2.59; Ti 3.89 13.95 -2.57; Ti 1.27 3.37 -2.55; Ti 1.19 9.35 -2.43; O 2.29 11.05 -1.39; O 1.05 13.96 -1.11; O 3.71 3.75 -0.94; O 1.12 3.75 -0.61; O 3.64 13.65 -0.60; O 0.99 9.07 -0.44; Hf 5.14 7.42 -0.17; Hf 2.40 5.21 -0.14; Hf 2.50 0.19 -0.13; Hf 5.00 2.42 -0.03; Hf 2.73 9.83 0.22; Hf 0.06 12.79 0.24; Hf 0.09 0.06 17.49; Hf 2.71 2.49 17.49; Hf 2.65 7.49 17.50; Hf 2.68 12.53 17.51; Hf 0.04 10.09 17.51; Hf 0.08 5.04 17.51; Ti 4.17 8.01 20.16; Ti 1.55 9.49 20.17; Ti 4.14 1.97 20.17; Ti 1.53 0.48 20.18; Ti 1.52 6.52 20.18; Ti 4.13 10.99 20.19; Ti 4.13 14.02 20.19; Ti 1.51 3.49 20.19; Ti 4.11 5.00 20.20; Ti 1.51 12.51 20.21"}}, "notes_on_the_results": {"doubts": ["With the film polarised upwards, the top face's electron barrier hardly rises from PBEsol to r²SCAN+rVV10, though the gap does, so electrons in the film probably pin it, and its value with HSE06's edges may be too high.", "Spin moves one of its differences of energy by 0.28 eV a cell (by 1%), as is shown beside it."]}, "run_times": ["r²SCAN+rVV10 relaxation of the film's bulk crystal in VASP (12 atoms): 678 s on 32 vCPUs (AMD EPYC).", "r²SCAN+rVV10, PBEsol, LDA, RPBE, TASK band edges of the film's bulk crystal in VASP (12 atoms): 100 s on 32 vCPUs (AMD EPYC).", "HSE06 band edges of the film's bulk crystal in VASP (12 atoms): 1,671 s on 32 vCPUs (AMD EPYC).", "r²SCAN+rVV10 Berry phases and PBEsol optical permittivity of the film's bulk crystal in VASP (12 atoms): 1,045 s on 32 vCPUs (AMD EPYC).", "r²SCAN+rVV10 relaxation of an electrode's bulk crystal in VASP (8 atoms): 752 s on 16 vCPUs (AMD EPYC).", "r²SCAN+rVV10 relaxation and single points of a molecule in VASP (2 atoms): 313 s on 16 vCPUs (AMD EPYC).", "search for an interface's structure with the learned potential PET-MAD, 4 runs (136 to 142 atoms): 447 to 807 s each on 32 vCPUs (AMD EPYC, Intel Xeon).", "first relaxation of a capacitor with the learned potential PET-MAD, 10 runs (178 to 214 atoms): 17 to 28 s each on 8 vCPUs (AMD EPYC).", "r²SCAN+rVV10 relaxation of a capacitor in VASP, with steps from PET-MAD, 13 runs (178 to 214 atoms): 2,510 to 18,075 s each on 32 vCPUs (AMD EPYC, Intel Xeon).", "r²SCAN+rVV10 single point of a capacitor in VASP, with Bader charges by critic2, 3 runs (208 to 214 atoms): 1,642 to 5,623 s each on 32 vCPUs (AMD EPYC, Intel Xeon).", "PBEsol, LDA, RPBE single points of a capacitor in VASP, 3 runs (208 to 214 atoms): 3,253 to 8,331 s each on 32 vCPUs (AMD EPYC).", "PBEsol single point of a capacitor in VASP, 3 runs (208 to 214 atoms): 2,608 to 11,995 s each on 32 vCPUs (AMD EPYC, Intel Xeon).", "r²SCAN+rVV10 single point of a capacitor with spin in VASP, 3 runs (208 to 214 atoms): 3,853 to 7,418 s each on 32 vCPUs (AMD EPYC, Intel Xeon).", "TASK single point of a capacitor in VASP, 3 runs (208 to 214 atoms): 2,669 to 4,992 s each on 32 vCPUs (AMD EPYC, Intel Xeon).", "r²SCAN+rVV10 band edges and Berry phase of a crystal that repeats the film's middle in VASP, 3 runs (12 atoms): 79 to 100 s each on 32 vCPUs (AMD EPYC)."]}